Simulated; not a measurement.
{"formula": "Ca2ScRh5Ge2", "space_group": "P4/mbm", "property": "electric field gradients and quadrupole couplings", "method": {"name": "r²SCAN", "program": "dft", "known_error": "In our tests on 74 crystals, 83 quadrupole couplings of various elements lay typically 10% from the measured ones, and within 25% four times in five, though small ones can be far off."}, "notes": ["The gradients are for atoms at rest. Vzz is the tensor's principal value of largest size. A coupling is the size of eQVzz/h, for the isotope's tabulated quadrupole moment Q (Stone, IAEA, INDC(NDS)-0833, 2021). A site's number counts its element's sites in the structure's order."], "caution": "Some of these results are doubtful; see the notes after them.", "structure": {"cell": {"a": 10.059, "c": 3.396}, "sites": [["Ca", "4g", 0.1726, 0.6726, 0], ["Sc", "2a", 0, 0, 0], ["Rh", "2c", 0, 0.5, 0.5], ["Rh", "8j", 0.068, 0.21, 0.5], ["Ge", "4g", 0.374, 0.874, 0]], "relaxed_in": "r²SCAN", "starting_structure": "a calculated one from the Alexandria database"}, "values": {"sites": {"Ca": {"Vzz_1e21_V_per_m2": 2.13, "asymmetry": 0.62, "isotope": "43Ca", "quadrupole_coupling_size_MHz": 2.1, "highest_NQR_line_MHz": 0.432}, "Sc": {"Vzz_1e21_V_per_m2": -0.26, "asymmetry": 0.0, "Vzz_axis": "along c", "isotope": "45Sc", "quadrupole_coupling_size_MHz": 1.37, "highest_NQR_line_MHz": 0.294}, "Rh1": {"Vzz_1e21_V_per_m2": -4.54, "asymmetry": 0.12}, "Rh2": {"Vzz_1e21_V_per_m2": -4.43, "asymmetry": 0.66}, "Ge": {"Vzz_1e21_V_per_m2": -1.72, "asymmetry": 0.08, "isotope": "73Ge", "quadrupole_coupling_size_MHz": 8.14, "highest_NQR_line_MHz": 1.36}}}, "ground_state": {"method": "r²SCAN", "program": "dft", "energy_above_hull_meV_per_atom": 73, "magnetic_order": "none"}, "notes_on_the_results": {"notes": ["At Ca, Rh1, Rh2 and Ge, a coarser mesh of k-points may change the gradient by up to a quarter, or by 0.04 × 10²¹ V/m² where it is small."]}, "run_times": {"this_property": ["r²SCAN single point with electric field gradients, 2 runs (20 atoms): 33 s (256 k-points) and 38 s (550 k-points) on 16 vCPUs (Intel Xeon)."]}}